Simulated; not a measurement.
{"what": "Modifying a surface, as before an etch: added HF, on bare hexagonal La₂O₃(0001)", "coverage": "7 HF molecules in the cell, which is 5.8 per nm², or 7/9 for each (1×1) cell of the unreconstructed face", "series": "The coverage changes, through 1, 2, 4, 7, 9 and 14 in the cell.", "method": "Plane-wave PAW DFT in our DFT code, with a smooth cutoff centred on 570 eV, a Γ-centred 2×2 mesh, a dipole correction, and Gaussian smearing of 0.02 eV, extrapolated to zero. Slabs and gases were relaxed in r²SCAN+rVV10. RPBE, rev-vdW-DF2 and HSE06 are single points on the r²SCAN+rVV10 structures and lattice, and of those only rev-vdW-DF2 has dispersion. The cell keeps the untreated lattice, so a modified layer can be strained. Energies have no zero-point, thermal or spin–orbit terms, and none is a barrier. Each slab's energy had a search for lower electronic states, spin-polarised ones included (a lighter one in HSE06). Each gas is the lowest of a few shapes, in each functional's own lowest spin, which needn't be the measured ground state.", "starting_surface": "La₃₆O₅₄, over 120.3 Å². The slab was cut from the bulk crystal, with 2 layers of five planes, of which the lowest is held. Its back is bare and relaxed.", "search": "Basin hopping with short anneals, on the learned potentials PET-MAD-XS and PET-MAD-S (1.6), which have no spin, tried 11,391 structures, with the added atoms on the surface, in its bonds and beneath it. From the lowest, 200 more were tried on another learned potential. The lowest structures at a neighbouring coverage (after a further search) and with other added elements were also tried here, first on a learned potential. The surface's own atoms could move, but none was added or lost. A structure didn't count if a molecule had come off (but for a hydride that hydrogen bonds hold), if two like added atoms had bonded, if one lay among the held atoms, or if it stood over 6 Å above the starting top. DFT calculated 20 of them and relaxed 18, with PET-MAD-S choosing the optimiser's steps. The lowest in this cell needn't be the real surface's form, nor one that it can reach.", "known_errors": "This surface's values haven't been checked against measurements. On elemental metals, r²SCAN+rVV10 overbound 14 measured adatoms by a mean 12% of their bonds (0.41 eV), and RPBE erred by 5%. Against nine measured enthalpies of reactions among main-group gases, the bare electronic energies were off by a mean 2% (0.16 eV) in r²SCAN+rVV10, 8% in RPBE, 5% in rev-vdW-DF2 and 2% in HSE06. Against four of tungsten's fluorides, which also lack spin–orbit coupling, r²SCAN+rVV10 overbound by a mean 7% (0.9 eV). Removal energies haven't been checked against measurements, and aren't etch rates. They can jump by several eV between coverages, with how well the hole heals. Of about 1,600 whose remaining atoms another calculation also reached, a fifth were over 10% lower with the rest in its lowest known form. RPBE's removal energies can be far below the others'. In one test each on Si, TiN and HfO₂, relaxing the slabs in RPBE at its own volume raised them by 1, 5 and 19% (up to 0.65 eV), which closed under a fifth of that difference. A second search, twice as hard and from another seed, ended over 0.05 eV a cell above or below the first in 3 of 78 plain overlayers, and in 33 of 76 rebuilt layers. Those 33 differed by a median 3% of the mean reaction energy (0.04 eV), and four by over 10%. On the same structures and one k-point, VASP differed from our DFT code by a mean 0.7% in both 173 reaction energies (0.01 eV) and 100 removal energies (0.03 eV). Lower structures can still have been missed. A rebuilt layer's shift of levels depends on the structure that its search ended in, which all the methods share. In 76 such layers a second search moved it by a mean 22% (0.24 eV) in r²SCAN+rVV10, and by up to 2 eV, with a change of sign. It moved 78 plain overlayers' shifts by a mean 4%, and seven of those by 0.05 to 0.5 eV.", "lowest_structure_in_r²SCAN+rVV10": "Back bonds broken in the cell: 40. Added atoms that lie beneath a neighbour, other than H on N, O or a halogen: 7. Atoms other than H, N, O, S and halogens that lie over 1.2 Å from the starting places that they best match: 9 La (up to 2.4 Å). With so many moved, another matching of the atoms could give far fewer broken and new bonds. Still whole: 0 of the 7 HF. New bonds among the surface's own atoms: 22 La–O.", "reaction_energies_eV (negative is downhill)": [{"reaction": "HF(g) → HF(surface, split or whole)", "mean_from_the_starting_surface": {"r²SCAN+rVV10": -2.57, "RPBE": -2.03, "rev-vdW-DF2": -2.33, "HSE06": -2.46}, "methods_on_its_sign": "they agree", "mean_from_4_to_7_in_the_cell": {"r²SCAN+rVV10": -2.9, "RPBE": -1.91, "rev-vdW-DF2": -2.55, "HSE06": -2.52}}], "taking_off_an_atom": {"about": "The energy to take one atom of the surface into the gas, alone or with ligands from within 5 Å. PET-MAD-S ranked up to 12 unlike atoms that have enough within that reach, mostly with only their own and the nearest others, and DFT relaxed what the easiest of those left behind. That had no further search, so each value is an upper bound on its reaction's energy in this cell. A lone atom was taken from a modified site. Bonds and moves are net changes, since a like atom can drop into the hole. Only these products were tried.", "from_this_surface": [{"leaves_as": "LaF₃(g)", "its_unpaired_electrons_in_r²SCAN+rVV10": 0, "energy_eV": {"r²SCAN+rVV10": 8.54, "RPBE": 4.89, "rev-vdW-DF2": 7.51, "HSE06": 6.97}, "methods_on_the_sign": "they agree", "bonds_cut": {"La–O": 6, "La–F": 11}, "its_ligands": "It had 1 of its 3 ligands, and took 2 from other atoms.", "atoms_tried": 9, "largest_move_of_the_rest_Å": 1.18}, {"leaves_as": "H₂O(g)", "its_unpaired_electrons_in_r²SCAN+rVV10": 0, "energy_eV": {"r²SCAN+rVV10": 2.52, "RPBE": 1.51, "rev-vdW-DF2": 2.23, "HSE06": 2.13}, "methods_on_the_sign": "they agree", "bonds_cut": {"La–O": 4, "O–H": 2}, "its_ligands": "It had none of its 2 ligands, and took 2 from other atoms.", "atoms_tried": 12, "largest_move_of_the_rest_Å": 0.71}]}, "the_modified_layer": {"about": "All in r²SCAN+rVV10, as means over each group. For the surface's own atoms, two numbers are the values before and after the modification. Bonds are judged by distance. A back bond joins two of the starting surface's atoms, other than H and terminal groups, and counts as broken once it's 25% longer or another atom has gone into it. ICOHP (more negative for a stronger covalent bond, and not a bond energy) and the bond order ICOBI come from our DFT code's own, still provisional projection, and compare only between bonds of the same elements. Bader's charges are left out where their basins are in doubt. Löwdin's depend on the projection, and show only trends. An H on an anion can lie near enough to La to count as bonded to it, here and in the removals, which is only a contact.", "added_atoms": [{"atoms": "7 F, bonded to 4 La, with at least one of those over 0.6 Å above it", "height_over_those_Å": 0.17, "Bader_charge_e": -0.83, "Löwdin_charge_e": -0.4, "F–La": {"length_Å": 2.491, "range_Å": [2.39, 2.72], "ICOHP_eV": -2.33, "ICOBI": 0.24}}, {"atoms": "7 H, bonded to 1 O", "height_over_those_Å": 0.95, "Bader_charge_e": 0.53, "Löwdin_charge_e": 0.37, "H–O": {"length_Å": 0.961, "ICOHP_eV": -9.4, "ICOBI": 0.84}}], "lowest_and_highest_added_atom_over_the_starting_top_Å": [-2.56, 2.2], "mean_distance_to_the_nearest_like_added_atom_Å": {"F": 3.4, "H": 3.63}, "the_surface's_atoms": [{"atoms": "7 La, bonded to 1 F of the added atoms", "rise_Å": 0.33, "Bader_charge_e": [2.09, 2.16], "change_of_Löwdin_charge_e": 0.04, "back_bonds_an_atom": {"before": 6.3, "kept": 4.1, "broken": 2.1, "new": {"O": 1.9}}, "kept_back_bonds": {"to": "O", "length_Å": [2.497, 2.459], "ICOHP_eV": [-3.37, -3.45], "ICOBI": [0.5, 0.488]}}, {"atoms": "6 La, bonded to 2 F of the added atoms", "rise_Å": 0.19, "Bader_charge_e": [2.08, 2.15], "change_of_Löwdin_charge_e": 0.04, "back_bonds_an_atom": {"before": 6.7, "kept": 4.2, "broken": 2.5, "new": {"O": 0.8}}, "kept_back_bonds": {"to": "O", "length_Å": [2.443, 2.405], "ICOHP_eV": [-3.58, -3.86], "ICOBI": [0.511, 0.544]}}, {"atoms": "3 La, bonded to 3 F of the added atoms", "rise_Å": 0.02, "Bader_charge_e": [2.08, 2.18], "change_of_Löwdin_charge_e": 0.08, "back_bonds_an_atom": {"before": 7.0, "kept": 4.3, "broken": 2.7, "new": {"O": 0.7}}, "kept_back_bonds": {"to": "O", "length_Å": [2.407, 2.406], "ICOHP_eV": [-3.7, -3.64], "ICOBI": [0.512, 0.497]}}, {"atoms": "2 O, bonded to 1 H of the added atoms", "rise_Å": 1.17, "Bader_charge_e": [-1.38, -1.32], "change_of_Löwdin_charge_e": -0.1, "back_bonds_an_atom": {"before": 3.0, "kept": 1.5, "broken": 1.5, "new": {"La": 1.5}}, "kept_back_bonds": {"to": "La", "length_Å": [2.347, 2.637], "ICOHP_eV": [-4.57, -2.35], "ICOBI": [0.679, 0.32]}}, {"atoms": "5 lifted O, bonded to 1 H of the added atoms", "rise_Å": 3.29, "Bader_charge_e": [-1.43, -1.32], "change_of_Löwdin_charge_e": -0.01, "back_bonds_an_atom": {"before": 6.0, "kept": 2.0, "broken": 4.0, "new": {"La": 1.0}}, "kept_back_bonds": {"to": "La", "length_Å": [2.721, 2.627], "ICOHP_eV": [-1.93, -2.38], "ICOBI": [0.316, 0.321]}}], "broken_back_bonds_in_the_cell": 40}, "levels_eV": {"about": "The edges are the highest filled and lowest empty levels on the mesh, from the vacuum over the top face. The whole slab's are often states of its untreated back, so the upper half's take only levels with a third or more of their weight above about the starting slab's middle, and can jump by 1 eV or more as a level crosses that share. They are a thin slab's, which may be surface states, and aren't the bulk's ionisation energy or electron affinity.", "edges": {"r²SCAN+rVV10": {"before": {"whole_slab": [-5.77, -1.34], "upper_half": [-5.77, -1.35]}, "after": {"whole_slab": [-4.32, -0.84], "upper_half": [-4.57, -0.84]}}, "HSE06": {"before": {"whole_slab": [-6.39, -1.05], "upper_half": [-6.39, -1.05]}, "after": {"whole_slab": [-4.91, -0.84], "upper_half": [-4.93, -0.84]}}}, "rise_of_the_vacuum_level_over_the_held_atoms'_potential": {"r²SCAN+rVV10": -1.49, "RPBE": -1.36, "rev-vdW-DF2": -1.48, "HSE06": -1.53}}, "other_structures": {"others_that_r²SCAN+rVV10_relaxed_to_within_0.01_to_0.2_eV_a_cell": 8}, "structure": {"about": "Relaxed in r²SCAN+rVV10, in Cartesian Å, and without its 45 deepest atoms.", "cell": [[11.786, 0.0, 0.0], [-5.893, 10.207, 0.0], [0.0, 0.0, 30.0]], "added": ["H 8.08 4.72 14.48", "H -2.19 8.06 14.47", "H 0.03 4.34 14.45", "H 5.91 0.85 14.40", "H 2.19 8.14 14.36", "H 5.86 7.84 14.34", "H 9.64 1.07 14.28", "F 3.98 9.05 11.39", "F 3.94 6.85 9.79", "F 1.97 3.38 9.77", "F 5.85 10.19 9.77", "F -1.99 10.20 9.72", "F 9.80 3.40 9.71", "F 7.85 6.80 9.71"], "others": ["O 7.93 4.62 13.53", "O -2.04 7.96 13.52", "O -0.03 4.49 13.50", "O 5.88 1.05 13.46", "O 2.04 8.00 13.42", "O 5.87 7.90 13.38", "O 9.77 1.12 13.33", "O 3.84 4.58 13.16", "O 2.03 1.17 13.06", "La 5.81 3.46 12.43", "La -0.01 6.82 12.36", "La 0.17 0.12 12.23", "La 2.03 3.37 12.21", "La 3.89 6.61 12.20", "La 3.86 0.04 12.14", "La 9.81 3.42 12.11", "La -3.93 6.80 12.11", "La 7.75 0.06 11.97", "O -0.08 2.30 11.36", "O 7.72 2.41 11.36", "O -3.93 9.02 11.36", "O -1.86 5.75 11.34", "O -0.05 8.90 11.33", "O 5.94 5.55 11.32", "O 1.77 5.81 11.28", "O 4.16 2.31 11.25", "O 2.01 10.20 9.73", "La 0.05 9.15 8.74", "La 7.89 2.18 8.74", "La 0.00 2.27 8.73", "La 2.01 5.64 8.72", "La -3.93 9.06 8.70", "La 3.88 2.24 8.70", "La 5.89 5.72 8.70", "La -2.02 5.65 8.68", "La 3.86 9.10 8.68", "O 3.97 4.52 8.09", "O 0.00 4.60 8.09", "O -1.92 7.90 8.08", "O 7.80 4.52 8.07", "O 5.86 1.19 8.05", "O 1.91 7.87 8.04", "O 1.96 1.13 8.04", "O 5.89 7.92 8.02", "O 9.85 1.16 7.99"]}, "run_times": ["r²SCAN+rVV10 relaxation of the starting surface in our DFT code, with other functionals' single points (90 atoms): 2,592 s on 16 vCPUs (Intel Xeon).", "r²SCAN+rVV10 relaxations of a gas in our DFT code, with other functionals' single points, 3 runs (2 to 4 atoms): 230 to 1,851 s each on 8 vCPUs (AMD EPYC, Intel Xeon).", "relaxations with the treatment undone, on the learned potential PET-MAD-S (1.6): 26 s on 16 vCPUs (AMD EPYC).", "HSE06 single points in our DFT code, from r²SCAN+rVV10's states, 2 runs (90 to 104 atoms): 48 to 112 s each on one H100.", "basin hopping on the learned potentials PET-MAD-XS and PET-MAD-S (1.6), 3 runs (104 atoms): 2,698 to 4,084 s each on 16 vCPUs (AMD EPYC).", "random changes to structures, with no calculation: 12 s on 4 vCPUs (Intel Xeon).", "relaxations with a learned potential, and not DFT, 5 runs (104 atoms): 1 to 29 s each on one shared H100.", "r²SCAN+rVV10 relaxations of a coverage's candidates in our DFT code, with other functionals' single points (104 atoms): 2,843 s on 16 vCPUs (AMD EPYC).", "r²SCAN+rVV10 relaxations of the surfaces that products leave behind, in our DFT code, with other functionals' single points (101 atoms): 2,217 s on 16 vCPUs (Intel Xeon)."]}